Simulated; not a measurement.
{"formula": "La2ScGaO6", "space_group": "P2_1/c", "property": "electronic permittivity and Born charges", "method": {"name": "HSE06 perturbation theory, with the ions held, on the structure from r²SCAN", "program": "dft", "known_error": "In our tests of HSE06 on 19 crystals without moments, the electronic permittivity was typically 2% from the measured one, and at worst 35% too low."}, "notes": ["The indices and the reflectance, at normal incidence, hold well below the gap and above the vibrations, and the polarisability is by Clausius and Mossotti's relation. A single permittivity is a mean over directions, and the single index and the reflectance follow from the mean electronic permittivity. The principal indices are listed lowest first, and the birefringence is their spread.", "Tensors have x along a and y in the plane of a and b, and a Born tensor is that of the atom at its site's listed position, with a row for each direction of the field. An element's sites are numbered in the structure's order.", "The structure's stability wasn't tested in HSE06.", "The remaining notes are on the crystal's structure and ground state.", "The gap in r²SCAN is typically 20 to 30% too narrow, by our tests."], "values": {"electronic_permittivity": 4.33, "refractive_index": 2.08, "principal_refractive_indices": [2.067, 2.078, 2.1], "birefringence": 0.033, "reflectance_below_the_gap": 0.123, "electronic_polarisability_Å3_per_formula_unit": 15.8, "electronic_permittivity_tensor": [[4.41, 0, 0.01], [0, 4.32, 0], [0.01, 0, 4.27]], "born_charges_e": [{"site": "La", "mean": 4.17, "tensor": [[4.38, -0.26, 0.04], [-0.1, 4.13, 0.01], [-0.04, -0.03, 4.0]]}, {"site": "Sc", "mean": 3.8, "tensor": [[3.86, -0.04, 0.01], [-0.14, 3.74, 0.14], [0.19, 0.03, 3.82]]}, {"site": "Ga", "mean": 3.49, "tensor": [[3.48, -0.06, -0.01], [-0.09, 3.47, -0.09], [-0.09, -0.02, 3.5]]}, {"site": "O1", "mean": -2.61, "tensor": [[-2.66, -0.24, 0.06], [-0.21, -2.25, -0.02], [0.08, -0.05, -2.93]]}, {"site": "O2", "mean": -2.6, "tensor": [[-2.65, 0.25, -0.07], [0.25, -2.8, 0.17], [-0.05, 0.18, -2.36]]}, {"site": "O3", "mean": -2.6, "tensor": [[-2.74, -0.24, -0.03], [-0.27, -2.68, 0.04], [-0.04, 0.11, -2.36]]}]}, "structure": {"cell": {"a": 5.601, "b": 5.644, "c": 9.705, "beta": 125.02}, "sites": [["La", "4e", 0.2592, 0.0345, 0.7507], ["Sc", "2a", 0, 0, 0], ["Ga", "2d", 0.5, 0, 0.5], ["O", "4e", 0.1731, 0.0193, 0.2559], ["O", "4e", 0.2643, 0.7078, 0.0441], ["O", "4e", 0.3374, 0.2181, 0.0444]], "relaxed_in": "r²SCAN", "starting_structure": "a calculated one from the Alexandria database"}, "ground_state": {"method": "r²SCAN", "program": "dft", "energy_above_hull_meV_per_atom": 9, "magnetic_order": "none"}, "run_times": {"this_property": ["HSE06 single point (20 atoms, 12 k-points): 20 s on 16 vCPUs (Intel Xeon).", "HSE06 DFPT permittivity and Born charges with their ground state (20 atoms, 12 k-points, further k-points of its own for the field's response): 44 s on 16 vCPUs (AMD EPYC).", "Together these used 17 vCPU-minutes."]}}